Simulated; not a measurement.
{"formula": "Pb(NH3)2Br2", "space_group": "C2/m", "property": "electric field gradients and quadrupole couplings", "method": {"name": "r²SCAN+rVV10", "program": "dft", "known_error": "In our tests on 74 crystals, 83 quadrupole couplings of various elements lay typically 10% from the measured ones, and within 25% four times in five, though small ones can be far off."}, "notes": ["The gradients are for atoms at rest. Vzz is the tensor's principal value of largest size. A coupling is the size of eQVzz/h, for the isotope's tabulated quadrupole moment Q (Stone, IAEA, INDC(NDS)-0833, 2021). A site's number counts its element's sites in the structure's order.", "Spin–orbit coupling is left out, which can move the gradients at and beside Pb. In our tests it moved some heavy elements' by next to nothing, and Bi's in Bi₂Se₃ by over half.", "We haven't compared a gradient at Pb with measurement, so the known error doesn't cover it.", "Our tests had no ²H, and no ¹⁴N in a molecule. Where water or a CH₃, NH₃ or NH₄ group turns, a measured coupling is an average, and can be far smaller.", "The remaining notes are on the crystal's structure and ground state.", "Without spin–orbit coupling, the gap in r²SCAN+rVV10 of a halide of Tl or Pb is typically about 10% too narrow.", "With spin–orbit coupling a gap in r²SCAN+rVV10 is usually too narrow, so it needn't be nearer the real one than the gap without."], "structure": {"cell": {"a": 13.657, "b": 4.434, "c": 6.071, "beta": 97.42}, "sites": [["Pb", "2a", 0, 0, 0], ["N", "4i", 0.1381, 0, 0.349], ["H", "4i", 0.2048, 0, 0.2908], ["H", "8j", 0.1353, 0.1832, 0.449], ["Br", "4i", 0.3835, 0, 0.1882]], "relaxed_in": "r²SCAN+rVV10", "starting_structure": "a guess, made by putting other elements into another crystal's structure, and relaxing or resizing it with learned potentials"}, "values": {"sites": {"Pb": {"Vzz_1e21_V_per_m2": -12.0, "asymmetry": 0.45}, "N": {"Vzz_1e21_V_per_m2": -6.51, "asymmetry": 0.03, "isotope": "14N", "quadrupole_coupling_size_MHz": 3.22, "highest_NQR_line_MHz": 2.44}, "H1": {"Vzz_1e21_V_per_m2": 3.49, "asymmetry": 0.1, "isotope": "2H", "quadrupole_coupling_size_MHz": 0.241, "highest_NQR_line_MHz": 0.187}, "H2": {"Vzz_1e21_V_per_m2": 3.54, "asymmetry": 0.1, "isotope": "2H", "quadrupole_coupling_size_MHz": 0.245, "highest_NQR_line_MHz": 0.19}, "Br": {"Vzz_1e21_V_per_m2": -11.4, "asymmetry": 0.07, "Vzz_axis": "at 68° to the line to its nearest atom, an H", "isotope": "79Br", "quadrupole_coupling_size_MHz": 85.1, "highest_NQR_line_MHz": 42.6}}}, "ground_state": {"method": "r²SCAN+rVV10", "program": "dft", "energy_above_hull_meV_per_atom": 0, "magnetic_order": "none"}, "notes_on_the_results": {"notes": ["By Löwdin's projections, Br's p orbital along the axis of Vzz holds 1.94 electrons, and the two across it 1.79 each on average. These counts move charge from anions to cations, so they compare only between sites with like neighbours, and to about 0.03 electron. In our tests an imbalance of under 0.2 electron followed the gradient poorly."]}, "run_times": {"this_property": ["r²SCAN+rVV10 single point with electric field gradients (11 atoms, 240 k-points): 10 s on 16 vCPUs (Intel Xeon).", "r²SCAN+rVV10 single point (11 atoms, 240 k-points): 16 s on 16 vCPUs (Intel Xeon).", "Together these used 6.9 vCPU-minutes."]}}